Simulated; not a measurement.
{"series": "The resistivity of foreign atoms on the Mo site of Mo3Si", "what_changes": "the foreign element", "about": "These values are gathered from the members' own records, and the series may have further members that aren't given here. A pair of members is compared in the methods that have both. The methods disagree on it if two put it in opposite orders, each by more than any stated margin, and it's otherwise too close to tell if one is within that margin. Signs are counted likewise. A percentage is null where the mean size is within the margin. Agreement between methods doesn't show that they're right.", "quantities": [{"quantity": "the added resistivity in the dilute limit, in µΩ·cm per at.%, as a mean over directions", "methods_and_checks": ["The cold residual resistivity of a lone relaxed defect, by plane-wave PAW DFT, with no spin–orbit coupling. This method passed its lab check on elemental metals. The main method differed from the measured residual resistivities of 67 solutes and vacancies, in 12 elemental metals, by 30% on average, where our limit for passing is 35%. The 6 vacancies were off by a factor of 1.6 on average (5 too high), and the 12 solutes in cobalt by a factor of 1.6 on average (11 too low). The worst was a magnetic solute, too low by a factor of 4.9 in r²SCAN, but within a quarter in three other functionals. The main method differed from 6 less certain values, among them Ru's only two, by a factor of 2.3 on average. We found no measurement for Rh, Ir or a compound."], "members": [{"member": "H bound to a vacancy on the Mo site", "r²SCAN": 19.4, "PBEsol": 20.0, "RPBE": 19.9, "LAK": 19.2}, {"member": "B bound to a vacancy on the Mo site", "note": "Another form lies within 0.04 eV, and may be the real one.", "r²SCAN": 15.4, "PBEsol": 15.4, "RPBE": 15.3, "LAK": 15.7}, {"member": "C bound to a vacancy on the Mo site", "r²SCAN": 16.3, "PBEsol": 16.3, "RPBE": 16.3, "LAK": 16.4}, {"member": "N bound to a vacancy on the Mo site", "r²SCAN": 20.3, "PBEsol": 20.0, "RPBE": 20.3, "LAK": 20.4}, {"member": "O bound to a vacancy on the Mo site", "r²SCAN": 23.9, "PBEsol": 24.0, "RPBE": 24.2, "LAK": 23.8}, {"member": "F bound to a vacancy on the Mo site", "r²SCAN": 22.3, "PBEsol": 22.6, "RPBE": 22.8, "LAK": 22.1}, {"member": "Al", "r²SCAN": 15.4, "PBEsol": 15.9, "RPBE": 15.7, "LAK": 15.4}, {"member": "P", "r²SCAN": 15.0, "PBEsol": 15.1, "RPBE": 15.2, "LAK": 14.7}, {"member": "Cl bound to a vacancy on the Mo site", "r²SCAN": 18.5, "PBEsol": 18.3, "RPBE": 18.8, "LAK": 18.8}, {"member": "Ti", "r²SCAN": 3.36, "PBEsol": 3.22, "RPBE": 3.36, "LAK": 3.74}, {"member": "Co", "note": "Its final runs have a smearing of 0.03 eV, in place of our usual 0.1, unless this note says otherwise. It has a moment only in r²SCAN, and r²SCAN tends to overstate metals' moments.", "r²SCAN": 15.8, "PBEsol": 19.4, "RPBE": 19.6}, {"member": "Ni", "r²SCAN": 25.4, "PBEsol": 25.5, "RPBE": 25.8, "LAK": 24.8}, {"member": "Cu", "r²SCAN": 24.9, "PBEsol": 25.5, "RPBE": 25.4, "LAK": 24.1}, {"member": "Ge", "r²SCAN": 16.5, "PBEsol": 16.9, "RPBE": 16.9, "LAK": 16.1}, {"member": "W", "note": "Spin–orbit coupling, which these values lack, raises the small cell's by 40%.", "r²SCAN": 0.126, "PBEsol": 0.116, "RPBE": 0.129, "LAK": 0.168}, {"member": "Pt", "r²SCAN": 20.7, "PBEsol": 20.4, "RPBE": 21.1, "LAK": 20.4}], "agreement": {"margin": 0.1, "PBEsol against r²SCAN": {"on_each_member's_sign": {"agree": 16, "disagree": 0}, "on_each_pair's_order": {"agree": 114, "disagree": 3, "too_close_to_tell": 3}, "mean_difference": 0.334, "mean_absolute_difference_as_percent_of_the_mean_size": 2.7, "mean_absolute_difference_in_changes_between_members_as_percent_of_their_mean_size": 10.0}, "RPBE against r²SCAN": {"on_each_member's_sign": {"agree": 16, "disagree": 0}, "on_each_pair's_order": {"agree": 115, "disagree": 3, "too_close_to_tell": 2}, "mean_difference": 0.469, "mean_absolute_difference_as_percent_of_the_mean_size": 2.8, "mean_absolute_difference_in_changes_between_members_as_percent_of_their_mean_size": 8.9}, "LAK against r²SCAN": {"on_each_member's_sign": {"agree": 15, "disagree": 0}, "on_each_pair's_order": {"agree": 102, "disagree": 1, "too_close_to_tell": 2}, "mean_difference": -0.112, "mean_absolute_difference_as_percent_of_the_mean_size": 1.6, "mean_absolute_difference_in_changes_between_members_as_percent_of_their_mean_size": 5.1}}}]}